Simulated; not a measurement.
{"formula": "Ti2Fe2IrPtGa2", "space_group": "P-4m2", "property": "Bader charges", "method": {"name": "r²SCAN, with Bader's analysis of the density", "program": "our DFT code", "known_error": "In our tests on over 100 crystals, our DFT code's and VASP's mean charges of an element differed by 0.01 e in the median, and by about 0.3 e at most, in perchlorates, where our DFT code's match a calculation with all the electrons."}, "notes": ["Sites are numbered by element in the order of the structure's list, and are given only where an element's atoms differ by 0.05 e or more.", "A Bader charge is not an oxidation state: in a salt it's usually smaller, and in an alloy it also counts how the atoms share the space.", "Our own script averages the atoms' charges, and gives any maximum of the density on a bond between two like atoms of a non-metal or metalloid to those atoms.", "Electrons between the atoms, as in an electride, count as an atom's unless the density has a maximum there.", "The values leave out spin–orbit coupling.", "The remaining notes are on the crystal's structure and ground state.", "r²SCAN puts the magnetic metals Cr, Fe and Co too low in energy beside many of their compounds, so one that has been made can seem unstable, most of all where that element is among its competing phases.", "r²SCAN can give a metal moments that are too large, or that the real one lacks, and can choose the wrong order."], "caution": "The crystal's structure or ground state is in some doubt; see the notes after the results.", "structure": {"cell": {"a": 4.234, "c": 6.121}, "sites": [["Ti", "2g", 0, 0.5, 0.2451], ["Fe", "1a", 0, 0, 0], ["Fe", "1c", 0.5, 0.5, 0.5], ["Ir", "1b", 0.5, 0.5, 0], ["Pt", "1d", 0, 0, 0.5], ["Ga", "2g", 0, 0.5, 0.751]], "relaxed_in": "r²SCAN", "starting_structure": "a calculated one from the Open Quantum Materials Database"}, "values": {"mean_charges_e": {"Ti": 1.45, "Fe": -0.12, "Ir": -1.68, "Pt": -1.62, "Ga": 0.32}, "charges_of_unlike_sites_e": {"Fe1": -0.16, "Fe2": -0.08}, "mean_basin_volumes_Å3": {"Ti": 9.1, "Fe": 12.8, "Ir": 20.9, "Pt": 20.9, "Ga": 12.1}}, "ground_state": {"method": "r²SCAN", "program": "our DFT code", "energy_above_hull_meV_per_atom": 56, "magnetic_order": "antiferromagnetic"}, "notes_on_the_results": {"notes": ["The remaining notes are on the crystal's structure and ground state.", "In its magnetic order, a distortion shifts atoms by up to 0.02 Å, which is averaged out in the structure that is given."]}, "run_times": {"this_property": ["Our DFT code, r²SCAN single point with Bader charges (32 atoms, 216 k-points, spin-polarised): 4.7 min on 16 vCPUs (AMD EPYC)."]}}